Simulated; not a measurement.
{"material": "InBi on Si(111)", "family": "metallic compounds on silicon and germanium", "design": {"semiconductor": "Si", "face": "(111)", "contact": "InBi"}, "name": "InBi on Si(111)", "semiconductor": "Si", "semiconductor_face": "(111)", "contact": "InBi", "contact_structure": "relaxed from COD 9008957", "contact_space_group": "P4/nmm", "spin": "none, so any magnetic order is left out", "terminating_element": null, "segregated_element": null, "method": "Periodic cells of alternating semiconductor and contact, each with two interfaces and its own orientation of the contact, which takes the strain. The learned potential PET-MAD chose each cell's endings and arrangement. Our DFT code then relaxed all but the semiconductor's middle in r²SCAN (PAW, 480 eV). A barrier joins r²SCAN's Fermi level to the bulk's HSE06 band edges through the electrostatic potential in that middle, with spin–orbit coupling in the valence edge. It and the interface energy are means of the cell's two interfaces. The interface energy is against the bulk semiconductor and the strained contact, whose strain energy is the learned potential's, at the chemical potentials given, which are in the middle of any range that is left free, and against the pure element for any added atoms. That with no reservoir has each cell at the potentials that favour it least, of those that the two crystals allow. A relaxation has settled once its forces are under 0.12 eV/Å and the next step promises under 0.03 eV, or once they are under 0.35 eV/Å and two steps have gained under 0.03 eV.", "check_against_measurements": {"summary": "This method failed its comparison with measurements on such contacts. Against published barriers of 12 compound contacts on Si and Ge, half of them sputtered nitrides and most with one reading, it was 0.30 eV off (root mean square). The difference between two contacts was 0.36 eV off, which is worse than the 0.26 eV of predicting none, and had the right sign in only 7 of 18 pairs that differ by 0.2 eV or more. Three of the nitrides, including the worst miss, had an amorphous layer at the interface, which the calculation lacks, but it fails without them too. SiGe and interface energies are unchecked. So these values are this method's, and aren't known to be a real contact's.", "properties": {}}, "notes": ["every interface is clean and at 0 K; the search lets the outer 3 to 4 Å of each crystal mix, which for a reactive metal can take up most or all of the contact, as that may be only 11 Å thick", "the search is short and can miss the lowest arrangement, and the barriers have no image lowering or band bending", "the k-mesh is shifted to leave out the zone's centre, so states at a band's very edge aren't sampled; a negative barrier means that the Fermi level lies in the band, and its size is rough", "VASP supplied the band edges' small steps from the k-mesh to the true extrema, and the spin–orbit shift"], "caution": "Some of these results are doubtful; see the notes after them.", "electron_barrier_eV": 0.81, "hole_barrier_eV": 0.31, "hse06_band_gap_eV": 1.12, "interface_energy_J_per_m2": 0.55, "interface_energy_with_no_reservoir_J_per_m2": 0.56, "values_are": "means over the cells", "cells_without_a_result": 0, "barrier_standard_error_eV": 0.08, "barrier_standard_error_is": "from the 0.14 eV by which such a contact's cells usually scatter", "chemical_potentials_against_the_elements_eV": {"Si": 0.0, "In": -0.03, "Bi": -0.03}, "cells": [{"contact_face": "(001)", "contact_strains_percent": [0.7, -3.1], "area_angstrom2": 115.3, "formula": "Bi30In40Si144", "electron_barrier_eV": 0.88, "hole_barrier_eV": 0.24, "interface_energy_J_per_m2": 0.52, "k_mesh": [4, 2, 1], "largest_force_eV_per_angstrom": 0.079, "relaxation_settled": true, "thickest_mixed_layer_angstrom": 0.0, "contact_atoms": 70, "contact_atoms_over_3.6_angstrom_from_the_semiconductors": 52, "structure_from_the_learned_potential": {"lattice_angstrom": [[0.0, 6.662, 0.0], [-17.309, -3.331, 0.0], [-4.875, 2.084, 45.177]], "species": ["Bi", "Bi", "Bi", "Bi", "In", "In", "Bi", "In", "In", "In", "In", "In", "In", "In", "In", "Si", "Si", "Si", "Si", "Si", "Si", "Si", "Si", "Si", "Si", "Si", "Si", "Si", "Si", "Si", "Si", "Si", "Si", "Si", "Si", "Si", "Si", "Si", "Si", "Si", "Si", "Si", "Si", "Si", "Si", "Si", "Si", "Si", "Si", "Si", "Si", "Si", "Si", "Si", "Si", "Si", "Si", "Si", "Si", "Si", "Si", "Si", "Si", "Si", "Si", "Si", "Si", "Si", "Si", "Si", "Si", "Si", "Si", "Si", "Si", "Si", "Si", "Si", "Si", "Si", "Si", "Si", "Si", "Si", "Si", "Si", "Si", "Si", "Si", "Si", "Si", "Si", "Si", "Si", "Si", "Si", "Si", "Si", "Si", "Si", "Si", "Si", "Si", "Si", "Si", "Si", "Si", "Si", "Si", "Si", "Si", "Si", "Si", "Si", "Si", "Si", "Si", "Si", "Si", "Si", "Si", "Si", "Si", "Si", "Si", "Si", "Si", "Si", "Si", "Si", "Si", "Si", "Si", "Si", "Si", "Si", "Si", "Si", "Si", "Si", "Si", "Si", "Si", "Si", "Si", "Si", "Si", "Si", "Si", "Si", "Si", "Si", "Si", "Si", "Si", "Si", "Si", "Si", "Si", "In", "In", "In", "In", "In", "In", "In", "In", "In", "In", "Bi", "Bi", "Bi", "Bi", "Bi", "Bi", "Bi", "Bi", "Bi", "Bi", "In", "In", "In", "In", "In", "In", "In", "In", "In", "In", "Bi", "Bi", "Bi", "Bi", "Bi", "Bi", "Bi", "Bi", "Bi", "Bi", "In", "In", "In", "In", "In", "In", "In", "In", "In", "In", "Bi", "Bi", "Bi", "Bi", "Bi"], "cartesian_positions_angstrom": [[-2.518, 4.091, -16.0], [-7.422, 0.446, -15.968], [-13.894, 0.891, -15.799], [-10.649, 4.013, -15.677], [-5.598, 3.006, -15.752], [-4.274, -0.101, -15.539], [-17.157, -1.476, -14.19], [-13.362, -1.526, -14.098], [-8.319, 2.732, -14.074], [-11.699, 1.833, -13.979], [-9.727, -0.442, -13.95], [-15.278, 2.69, -13.941], [-1.51, 5.978, -13.952], [-3.125, 2.062, -13.941], [-6.431, 5.183, -13.9], [-17.266, -1.173, -11.465], [-7.751, 2.257, -11.475], [-13.389, -1.151, -11.43], [-3.817, 2.246, -11.421], [-1.888, 5.552, -11.394], [-5.784, -1.08, -11.401], [-15.38, 2.213, -11.372], [-11.588, 2.206, -11.377], [-9.592, -1.072, -11.381], [-15.338, -0.036, -10.679], [-5.791, 3.343, -10.668], [-3.827, 0.014, -10.644], [-1.878, 3.319, -10.637], [-9.649, 3.35, -10.629], [-7.692, 0.05, -10.604], [-11.523, -0.001, -10.568], [-13.473, 3.328, -10.557], [-17.292, 3.307, -10.557], [-15.377, -0.01, -8.289], [-5.766, 3.33, -8.285], [-3.847, -0.001, -8.27], [-1.901, 3.33, -8.266], [-9.618, 3.344, -8.26], [-7.684, 0.024, -8.246], [-11.536, 0.0, -8.222], [-17.304, 3.335, -8.217], [-13.459, 3.332, -8.215], [-3.838, 4.437, -7.48], [-7.685, 4.451, -7.477], [-17.292, 1.105, -7.464], [-1.927, 1.112, -7.463], [-5.759, 1.12, -7.462], [-13.467, 1.104, -7.458], [-9.612, 1.123, -7.46], [-15.38, -2.214, -7.452], [-11.533, 4.443, -7.448], [-7.693, 4.442, -5.104], [-3.846, 4.442, -5.104], [-5.77, 1.11, -5.104], [0.0, 4.442, -5.104], [-1.923, 1.11, -5.104], [-13.462, 1.11, -5.104], [-15.386, -2.221, -5.104], [-9.616, 1.11, -5.104], [-11.539, 4.442, -5.104], [-5.77, 5.552, -4.318], [-1.923, 5.552, -4.318], [-3.846, 2.221, -4.318], [-15.386, 2.221, -4.318], [0.0, 2.221, -4.318], [-11.539, 2.221, -4.318], [-13.462, -1.11, -4.318], [-7.693, 2.221, -4.318], [-9.616, -1.11, -4.318], [-5.77, 5.552, -1.963], [-1.923, 5.552, -1.963], [-3.846, 2.221, -1.963], [-15.386, 2.221, -1.963], [0.0, 2.221, -1.963], [-11.539, 2.221, -1.963], [-13.462, -1.11, -1.963], [-7.693, 2.221, -1.963], [-9.616, -1.11, -1.963], [-3.846, 0.0, -1.178], [0.0, 6.662, -1.178], [-1.923, 3.331, -1.178], [-13.462, 3.331, -1.178], [-15.386, 0.0, -1.178], [-9.616, 3.331, -1.178], [-11.539, 0.0, -1.178], [-5.77, 3.331, -1.178], [-7.693, 0.0, -1.178], [-3.846, 0.0, 1.178], [0.0, 6.662, 1.178], [-1.923, 3.331, 1.178], [-13.462, 3.331, 1.178], [-15.386, 0.0, 1.178], [-9.616, 3.331, 1.178], [-11.539, 0.0, 1.178], [-5.77, 3.331, 1.178], [-7.693, 0.0, 1.178], [-1.923, 1.11, 1.963], [-15.386, -2.221, 1.963], [0.0, 4.442, 1.963], [-11.539, 4.442, 1.963], [-13.462, 1.11, 1.963], [-7.693, 4.442, 1.963], [-9.616, 1.11, 1.963], [-3.846, 4.442, 1.963], [-5.77, 1.11, 1.963], [-1.923, 1.11, 4.318], [-15.386, -2.221, 4.318], [0.0, 4.442, 4.318], [-11.539, 4.442, 4.318], [-13.462, 1.11, 4.318], [-7.693, 4.442, 4.318], [-9.616, 1.11, 4.318], [-3.846, 4.442, 4.318], [-5.77, 1.11, 4.318], [0.0, 2.221, 5.104], [-13.462, -1.11, 5.104], [-15.386, 2.221, 5.104], [-9.616, -1.11, 5.104], [-11.539, 2.221, 5.104], [-5.77, 5.552, 5.104], [-7.693, 2.221, 5.104], [-1.923, 5.552, 5.104], [-3.846, 2.221, 5.104], [-5.788, 5.551, 7.447], [-7.699, 2.222, 7.455], [-17.3, -1.111, 7.457], [-1.94, 5.538, 7.46], [-3.843, 2.21, 7.462], [-9.628, -1.113, 7.462], [-15.388, 2.217, 7.465], [-13.466, -1.114, 7.468], [-11.549, 2.238, 7.487], [-0.016, 6.656, 8.218], [-5.77, 3.331, 8.218], [-7.708, 0.002, 8.236], [-3.872, -0.016, 8.245], [-1.912, 3.314, 8.254], [-11.547, 0.005, 8.248], [-15.38, 0.0, 8.269], [-9.605, 3.336, 8.278], [-13.486, 3.339, 8.301], [-0.066, 6.645, 10.557], [-5.741, 3.329, 10.562], [-7.7, 0.014, 10.592], [-3.902, -0.023, 10.606], [-1.902, 3.306, 10.619], [-11.547, 0.008, 10.606], [-15.388, 0.008, 10.642], [-9.59, 3.338, 10.658], [-13.502, 3.335, 10.695], [-1.995, 1.068, 11.388], [-3.814, 4.407, 11.392], [-5.811, 1.133, 11.4], [-9.623, 1.091, 11.41], [-17.3, 1.124, 11.419], [-7.622, 4.48, 11.415], [-15.505, -2.209, 11.426], [-11.534, -2.208, 11.402], [-13.452, 1.092, 11.46], [-16.372, -2.057, 13.96], [-2.296, 0.369, 13.949], [-3.622, 3.724, 13.96], [-9.905, 1.272, 13.997], [-6.903, 4.652, 14.0], [-0.084, 4.933, 14.019], [-11.288, 3.969, 13.975], [-5.818, 1.583, 13.997], [-13.017, 1.45, 14.04], [-14.196, -1.021, 15.514], [-1.235, 2.706, 15.618], [-4.75, -0.618, 15.646], [-8.065, 2.63, 15.802], [-15.097, 2.409, 15.876], [-11.236, -0.578, 15.928], [-1.295, 6.24, 17.792], [-15.109, -0.246, 18.227], [-8.137, -0.44, 17.816], [-4.751, 2.886, 17.749], [-11.621, 2.93, 17.965], [-16.887, -2.144, 19.751], [-13.195, 1.287, 19.993], [-6.358, 1.17, 19.706], [-2.992, 4.494, 19.648], [-9.775, 4.51, 19.77], [-17.031, 1.347, 19.911], [-13.322, -2.09, 19.895], [-6.394, 4.534, 19.706], [-3.02, 1.212, 19.641], [-9.812, 1.206, 19.778], [-15.126, 2.88, 21.744], [-11.445, -0.51, 21.744], [-4.603, -0.5, 21.63], [-1.316, 2.796, 21.667], [-8.005, 2.827, 21.673], [-1.3, 6.202, 23.438], [-15.276, -0.476, 23.407], [-8.029, -0.477, 23.339], [-4.663, 2.864, 23.446], [-11.751, 2.846, 23.316], [-16.909, -2.104, 25.382], [-13.572, 1.302, 25.208], [-6.33, 1.186, 25.343], [-2.923, 4.524, 25.407], [-9.947, 4.587, 25.059], [-16.87, 1.252, 25.405], [-13.443, -2.093, 25.248], [-6.24, 4.66, 25.308], [-2.909, 1.264, 25.401], [-9.814, 1.268, 25.057], [-15.093, 2.974, 27.255], [-11.6, -0.326, 26.9], [-4.585, -0.408, 27.33], [-1.177, 2.915, 27.366], [-8.179, 2.983, 26.946]]}, "structure_relaxed_in_r2scan": {"lattice_angstrom": [[0.0, 6.662, 0.0], [-17.309, -3.331, 0.0], [-4.83, 2.203, 45.127]], "species": ["Bi", "Bi", "Bi", "Bi", "In", "In", "Bi", "In", "In", "In", "In", "In", "In", "In", "In", "Si", "Si", "Si", "Si", "Si", "Si", "Si", "Si", "Si", "Si", "Si", "Si", "Si", "Si", "Si", "Si", "Si", "Si", "Si", "Si", "Si", "Si", "Si", "Si", "Si", "Si", "Si", "Si", "Si", "Si", "Si", "Si", "Si", "Si", "Si", "Si", "Si", "Si", "Si", "Si", "Si", "Si", "Si", "Si", "Si", "Si", "Si", "Si", "Si", "Si", "Si", "Si", "Si", "Si", "Si", "Si", "Si", "Si", "Si", "Si", "Si", "Si", "Si", "Si", "Si", "Si", "Si", "Si", "Si", "Si", "Si", "Si", "Si", "Si", "Si", "Si", "Si", "Si", "Si", "Si", "Si", "Si", "Si", "Si", "Si", "Si", "Si", "Si", "Si", "Si", "Si", "Si", "Si", "Si", "Si", "Si", "Si", "Si", "Si", "Si", "Si", "Si", "Si", "Si", "Si", "Si", "Si", "Si", "Si", "Si", "Si", "Si", "Si", "Si", "Si", "Si", "Si", "Si", "Si", "Si", "Si", "Si", "Si", "Si", "Si", "Si", "Si", "Si", "Si", "Si", "Si", "Si", "Si", "Si", "Si", "Si", "Si", "Si", "Si", "Si", "Si", "Si", "Si", "Si", "In", "In", "In", "In", "In", "In", "In", "In", "In", "In", "Bi", "Bi", "Bi", "Bi", "Bi", "Bi", "Bi", "Bi", "Bi", "Bi", "In", "In", "In", "In", "In", "In", "In", "In", "In", "In", "Bi", "Bi", "Bi", "Bi", "Bi", "Bi", "Bi", "Bi", "Bi", "Bi", "In", "In", "In", "In", "In", "In", "In", "In", "In", "In", "Bi", "Bi", "Bi", "Bi", "Bi"], "cartesian_positions_angstrom": [[-2.688, 4.169, -16.049], [-7.428, 0.372, -15.966], [-13.84, 0.832, -15.803], [-10.469, 3.993, -15.726], [-5.747, 3.033, -15.657], [-4.282, 0.066, -15.5], [-17.156, -1.519, -14.176], [-13.335, -1.538, -14.07], [-8.389, 2.579, -13.999], [-11.762, 1.971, -13.979], [-9.806, -0.432, -13.93], [-15.253, 2.615, -13.924], [-1.554, 5.945, -13.931], [-3.073, 2.154, -13.909], [-6.446, 5.178, -13.831], [-17.27, -1.17, -11.437], [-7.735, 2.263, -11.424], [-13.404, -1.143, -11.421], [-3.798, 2.267, -11.401], [-1.892, 5.55, -11.372], [-5.783, -1.066, -11.357], [-15.379, 2.206, -11.35], [-11.591, 2.219, -11.373], [-9.591, -1.065, -11.368], [-15.346, -0.04, -10.664], [-5.773, 3.349, -10.657], [-3.82, 0.028, -10.646], [-1.865, 3.322, -10.61], [-9.651, 3.355, -10.621], [-7.697, 0.049, -10.578], [-11.528, 0.006, -10.577], [-13.477, 3.334, -10.55], [-17.292, 3.309, -10.556], [-15.378, -0.014, -8.28], [-5.764, 3.326, -8.276], [-3.848, 0.003, -8.272], [-1.894, 3.332, -8.249], [-9.625, 3.349, -8.252], [-7.694, 0.028, -8.225], [-11.54, 0.005, -8.226], [-17.304, 3.332, -8.214], [-13.461, 3.333, -8.21], [-3.836, 4.439, -7.482], [-7.687, 4.447, -7.477], [-17.288, 1.101, -7.459], [-1.925, 1.109, -7.462], [-5.761, 1.114, -7.461], [-13.469, 1.103, -7.459], [-9.621, 1.126, -7.456], [-15.383, -2.217, -7.45], [-11.539, 4.447, -7.449], [-7.693, 4.442, -5.104], [-3.846, 4.442, -5.104], [-5.77, 1.11, -5.104], [0.0, 4.442, -5.104], [-1.923, 1.11, -5.104], [-13.462, 1.11, -5.104], [-15.386, -2.221, -5.104], [-9.616, 1.11, -5.104], [-11.539, 4.442, -5.104], [-5.77, 5.552, -4.318], [-1.923, 5.552, -4.318], [-3.846, 2.221, -4.318], [-15.386, 2.221, -4.318], [0.0, 2.221, -4.318], [-11.539, 2.221, -4.318], [-13.462, -1.11, -4.318], [-7.693, 2.221, -4.318], [-9.616, -1.11, -4.318], [-5.77, 5.552, -1.963], [-1.923, 5.552, -1.963], [-3.846, 2.221, -1.963], [-15.386, 2.221, -1.963], [0.0, 2.221, -1.963], [-11.539, 2.221, -1.963], [-13.462, -1.11, -1.963], [-7.693, 2.221, -1.963], [-9.616, -1.11, -1.963], [-3.846, 0.0, -1.178], [0.0, 6.662, -1.178], [-1.923, 3.331, -1.178], [-13.462, 3.331, -1.178], [-15.386, 0.0, -1.178], [-9.616, 3.331, -1.178], [-11.539, 0.0, -1.178], [-5.77, 3.331, -1.178], [-7.693, 0.0, -1.178], [-3.846, 0.0, 1.178], [0.0, 6.662, 1.178], [-1.923, 3.331, 1.178], [-13.462, 3.331, 1.178], [-15.386, 0.0, 1.178], [-9.616, 3.331, 1.178], [-11.539, 0.0, 1.178], [-5.77, 3.331, 1.178], [-7.693, 0.0, 1.178], [-1.923, 1.11, 1.963], [-15.386, -2.221, 1.963], [0.0, 4.442, 1.963], [-11.539, 4.442, 1.963], [-13.462, 1.11, 1.963], [-7.693, 4.442, 1.963], [-9.616, 1.11, 1.963], [-3.846, 4.442, 1.963], [-5.77, 1.11, 1.963], [-1.923, 1.11, 4.318], [-15.386, -2.221, 4.318], [0.0, 4.442, 4.318], [-11.539, 4.442, 4.318], [-13.462, 1.11, 4.318], [-7.693, 4.442, 4.318], [-9.616, 1.11, 4.318], [-3.846, 4.442, 4.318], [-5.77, 1.11, 4.318], [0.0, 2.221, 5.104], [-13.462, -1.11, 5.104], [-15.386, 2.221, 5.104], [-9.616, -1.11, 5.104], [-11.539, 2.221, 5.104], [-5.77, 5.552, 5.104], [-7.693, 2.221, 5.104], [-1.923, 5.552, 5.104], [-3.846, 2.221, 5.104], [-5.784, 5.545, 7.444], [-7.698, 2.226, 7.45], [-17.299, -1.111, 7.459], [-1.949, 5.537, 7.46], [-3.843, 2.207, 7.469], [-9.63, -1.116, 7.459], [-15.386, 2.216, 7.47], [-13.467, -1.118, 7.472], [-11.556, 2.224, 7.492], [-0.02, 6.649, 8.203], [-5.771, 3.328, 8.225], [-7.705, 0.002, 8.2], [-3.879, -0.022, 8.254], [-1.911, 3.313, 8.254], [-11.547, -0.013, 8.261], [-15.377, -0.005, 8.272], [-9.613, 3.328, 8.259], [-13.485, 3.337, 8.311], [-0.054, 6.639, 10.54], [-5.762, 3.33, 10.578], [-7.7, -0.003, 10.537], [-3.908, -0.035, 10.623], [-1.906, 3.31, 10.622], [-11.54, -0.029, 10.628], [-15.381, -0.004, 10.649], [-9.593, 3.34, 10.633], [-13.491, 3.323, 10.71], [-1.981, 1.063, 11.345], [-3.833, 4.383, 11.393], [-5.827, 1.124, 11.376], [-9.607, 1.088, 11.343], [-17.294, 1.122, 11.399], [-7.65, 4.482, 11.386], [-15.499, -2.227, 11.413], [-11.517, -2.25, 11.451], [-13.441, 1.078, 11.453], [-16.479, -2.069, 13.904], [-2.266, 0.549, 13.922], [-3.742, 3.734, 13.983], [-9.576, 1.038, 13.958], [-7.332, 5.149, 13.969], [0.064, 4.882, 14.008], [-11.103, 3.867, 14.051], [-5.986, 1.424, 13.997], [-12.932, 1.453, 14.011], [-14.314, -0.888, 15.386], [-1.264, 2.844, 15.669], [-4.472, -0.544, 15.661], [-8.049, 2.878, 15.726], [-14.975, 2.554, 15.852], [-11.27, -0.509, 15.886], [-1.3, 6.204, 17.785], [-15.162, -0.294, 18.186], [-8.126, -0.454, 17.821], [-4.754, 2.83, 17.73], [-11.59, 2.89, 17.956], [-16.913, -2.172, 19.777], [-13.24, 1.26, 19.96], [-6.37, 1.175, 19.722], [-3.024, 4.475, 19.631], [-9.794, 4.52, 19.782], [-17.027, 1.338, 19.925], [-13.323, -2.125, 19.85], [-6.397, 4.511, 19.701], [-3.023, 1.188, 19.653], [-9.809, 1.184, 19.778], [-15.141, 2.886, 21.772], [-11.514, -0.532, 21.773], [-4.62, -0.525, 21.653], [-1.347, 2.799, 21.686], [-8.034, 2.807, 21.718], [-1.248, 6.145, 23.388], [-15.175, -0.515, 23.303], [-7.962, -0.466, 23.24], [-4.572, 2.81, 23.41], [-11.645, 2.842, 23.222], [-16.912, -2.076, 25.31], [-13.542, 1.324, 25.132], [-6.296, 1.172, 25.337], [-2.899, 4.515, 25.413], [-9.901, 4.612, 25.012], [-16.858, 1.176, 25.336], [-13.404, -2.15, 25.2], [-6.188, 4.681, 25.217], [-2.884, 1.217, 25.427], [-9.758, 1.272, 25.032], [-15.181, 2.955, 27.174], [-11.605, -0.322, 26.826], [-4.586, -0.446, 27.34], [-1.208, 2.911, 27.365], [-8.111, 3.042, 26.875]]}}, {"contact_face": "(001)", "contact_strains_percent": [-3.1, -6.8], "area_angstrom2": 64.1, "formula": "Bi12In16Si80", "electron_barrier_eV": 0.86, "hole_barrier_eV": 0.26, "interface_energy_J_per_m2": 0.51, "k_mesh": [4, 4, 1], "largest_force_eV_per_angstrom": 0.106, "relaxation_settled": true, "thickest_mixed_layer_angstrom": 0.0, "contact_atoms": 28, "contact_atoms_over_3.6_angstrom_from_the_semiconductors": 18, "structure_from_the_learned_potential": {"lattice_angstrom": [[0.0, 6.662, 0.0], [-9.616, -3.331, 0.0], [2.463, 2.125, 39.5]], "species": ["Bi", "Bi", "Bi", "In", "In", "In", "In", "In", "Si", "Si", "Si", "Si", "Si", "Si", "Si", "Si", "Si", "Si", "Si", "Si", "Si", "Si", "Si", "Si", "Si", "Si", "Si", "Si", "Si", "Si", "Si", "Si", "Si", "Si", "Si", "Si", "Si", "Si", "Si", "Si", "Si", "Si", "Si", "Si", "Si", "Si", "Si", "Si", "Si", "Si", "Si", "Si", "Si", "Si", "Si", "Si", "Si", "Si", "Si", "Si", "Si", "Si", "Si", "Si", "Si", "Si", "Si", "Si", "Si", "Si", "Si", "Si", "Si", "Si", "Si", "Si", "Si", "Si", "Si", "Si", "Si", "Si", "Si", "Si", "Si", "Si", "Si", "Si", "In", "In", "In", "In", "In", "Bi", "Bi", "Bi", "Bi", "Bi", "Bi", "In", "In", "In", "In", "In", "In", "Bi", "Bi", "Bi"], "cartesian_positions_angstrom": [[-3.782, 0.63, -15.817], [-6.987, 3.955, -15.792], [-0.556, 3.853, -15.746], [-3.804, 2.966, -14.04], [-2.001, 5.78, -14.001], [-5.381, -1.04, -13.996], [-9.376, -1.67, -13.999], [-8.251, 2.011, -13.998], [-3.832, 2.251, -11.449], [-5.751, -1.076, -11.408], [-7.729, 2.188, -11.406], [-9.58, -1.152, -11.403], [-1.914, 5.575, -11.387], [-5.772, 3.336, -10.668], [-1.903, 3.33, -10.646], [-3.834, 0.035, -10.612], [-7.686, -0.014, -10.594], [-9.613, 3.322, -10.554], [-5.772, 3.334, -8.285], [-1.911, 3.331, -8.271], [-3.84, 0.012, -8.251], [-7.684, -0.004, -8.236], [-9.609, 3.324, -8.213], [-3.842, 4.441, -7.48], [-5.763, 1.12, -7.464], [-1.918, 1.116, -7.459], [-7.682, -2.224, -7.457], [-9.612, 1.101, -7.454], [-7.693, -2.221, -5.104], [-3.846, 4.442, -5.104], [-5.77, 1.11, -5.104], [0.0, 4.442, -5.104], [-1.923, 1.11, -5.104], [-5.77, -1.11, -4.318], [-1.923, 5.552, -4.318], [-3.846, 2.221, -4.318], [-7.693, 2.221, -4.318], [0.0, 2.221, -4.318], [-5.77, -1.11, -1.963], [-1.923, 5.552, -1.963], [-3.846, 2.221, -1.963], [-7.693, 2.221, -1.963], [0.0, 2.221, -1.963], [-3.846, 0.0, -1.178], [0.0, 6.662, -1.178], [-1.923, 3.331, -1.178], [-5.77, 3.331, -1.178], [-7.693, 0.0, -1.178], [-3.846, 0.0, 1.178], [0.0, 6.662, 1.178], [-1.923, 3.331, 1.178], [-5.77, 3.331, 1.178], [-7.693, 0.0, 1.178], [-1.923, 1.11, 1.963], [-7.693, -2.221, 1.963], [0.0, 4.442, 1.963], [-3.846, 4.442, 1.963], [-5.77, 1.11, 1.963], [-1.923, 1.11, 4.318], [-7.693, -2.221, 4.318], [0.0, 4.442, 4.318], [-3.846, 4.442, 4.318], [-5.77, 1.11, 4.318], [0.0, 2.221, 5.104], [-5.77, -1.11, 5.104], [-7.693, 2.221, 5.104], [-1.923, 5.552, 5.104], [-3.846, 2.221, 5.104], [-3.856, 2.222, 7.456], [-1.929, 5.558, 7.453], [-9.622, -1.118, 7.458], [-5.775, -1.119, 7.464], [-7.696, 2.221, 7.48], [-1.93, 3.336, 8.217], [-3.854, 0.003, 8.239], [-7.7, -0.013, 8.249], [-0.014, 6.659, 8.27], [-5.765, 3.329, 8.284], [-1.927, 3.341, 10.559], [-3.857, 0.012, 10.597], [-7.707, -0.034, 10.608], [-0.021, 6.659, 10.643], [-5.771, 3.323, 10.665], [-0.008, 4.416, 11.392], [-1.958, 1.151, 11.401], [-3.816, 4.472, 11.408], [-5.793, 1.075, 11.414], [-7.71, -2.25, 11.44], [-2.194, 1.617, 13.999], [-3.282, 4.635, 13.997], [-9.482, 0.917, 14.006], [-6.162, 1.06, 14.004], [-7.75, 3.702, 14.024], [-1.37, 6.116, 15.759], [-4.511, 2.678, 15.799], [-7.744, -0.644, 15.819], [-4.506, -0.598, 17.737], [-1.319, 2.752, 17.772], [-7.71, 2.711, 17.779], [-2.935, 1.083, 19.743], [-9.327, 1.06, 19.772], [-6.108, 4.383, 19.74], [-2.937, 4.395, 19.77], [-9.334, -2.27, 19.738], [-6.114, 1.038, 19.762], [-1.335, 6.079, 21.735], [-7.718, -0.63, 21.745], [-4.544, 2.718, 21.786]]}, "structure_relaxed_in_r2scan": {"lattice_angstrom": [[0.0, 6.662, 0.0], [-9.616, -3.331, 0.0], [2.548, 2.129, 39.618]], "species": ["Bi", "Bi", "Bi", "In", "In", "In", "In", "In", "Si", "Si", "Si", "Si", "Si", "Si", "Si", "Si", "Si", "Si", "Si", "Si", "Si", "Si", "Si", "Si", "Si", "Si", "Si", "Si", "Si", "Si", "Si", "Si", "Si", "Si", "Si", "Si", "Si", "Si", "Si", "Si", "Si", "Si", "Si", "Si", "Si", "Si", "Si", "Si", "Si", "Si", "Si", "Si", "Si", "Si", "Si", "Si", "Si", "Si", "Si", "Si", "Si", "Si", "Si", "Si", "Si", "Si", "Si", "Si", "Si", "Si", "Si", "Si", "Si", "Si", "Si", "Si", "Si", "Si", "Si", "Si", "Si", "Si", "Si", "Si", "Si", "Si", "Si", "Si", "In", "In", "In", "In", "In", "Bi", "Bi", "Bi", "Bi", "Bi", "Bi", "In", "In", "In", "In", "In", "In", "Bi", "Bi", "Bi"], "cartesian_positions_angstrom": [[-3.854, 0.61, -15.765], [-7.106, 3.913, -15.727], [-0.615, 3.925, -15.735], [-3.877, 2.954, -14.012], [-2.185, 5.658, -13.958], [-5.577, -0.934, -13.955], [-9.17, -1.459, -13.951], [-7.984, 1.737, -13.975], [-3.848, 2.261, -11.43], [-5.764, -1.076, -11.356], [-7.715, 2.197, -11.385], [-9.588, -1.134, -11.37], [-1.93, 5.588, -11.365], [-5.775, 3.338, -10.637], [-1.92, 3.34, -10.64], [-3.846, 0.044, -10.599], [-7.688, -0.0, -10.564], [-9.615, 3.325, -10.578], [-5.78, 3.338, -8.264], [-1.914, 3.335, -8.265], [-3.848, 0.019, -8.24], [-7.691, -0.0, -8.215], [-9.616, 3.327, -8.224], [-3.846, 4.445, -7.479], [-5.77, 1.122, -7.458], [-1.922, 1.118, -7.461], [-7.693, -2.224, -7.453], [-9.618, 1.106, -7.452], [-7.693, -2.221, -5.104], [-3.846, 4.442, -5.104], [-5.77, 1.11, -5.104], [0.0, 4.442, -5.104], [-1.923, 1.11, -5.104], [-5.77, -1.11, -4.318], [-1.923, 5.552, -4.318], [-3.846, 2.221, -4.318], [-7.693, 2.221, -4.318], [0.0, 2.221, -4.318], [-5.77, -1.11, -1.963], [-1.923, 5.552, -1.963], [-3.846, 2.221, -1.963], [-7.693, 2.221, -1.963], [0.0, 2.221, -1.963], [-3.846, 0.0, -1.178], [0.0, 6.662, -1.178], [-1.923, 3.331, -1.178], [-5.77, 3.331, -1.178], [-7.693, 0.0, -1.178], [-3.846, 0.0, 1.178], [0.0, 6.662, 1.178], [-1.923, 3.331, 1.178], [-5.77, 3.331, 1.178], [-7.693, 0.0, 1.178], [-1.923, 1.11, 1.963], [-7.693, -2.221, 1.963], [0.0, 4.442, 1.963], [-3.846, 4.442, 1.963], [-5.77, 1.11, 1.963], [-1.923, 1.11, 4.318], [-7.693, -2.221, 4.318], [0.0, 4.442, 4.318], [-3.846, 4.442, 4.318], [-5.77, 1.11, 4.318], [0.0, 2.221, 5.104], [-5.77, -1.11, 5.104], [-7.693, 2.221, 5.104], [-1.923, 5.552, 5.104], [-3.846, 2.221, 5.104], [-3.847, 2.222, 7.452], [-1.924, 5.554, 7.452], [-9.621, -1.121, 7.461], [-5.772, -1.125, 7.457], [-7.695, 2.214, 7.478], [-1.925, 3.333, 8.224], [-3.851, -0.002, 8.213], [-7.694, -0.023, 8.237], [-0.011, 6.654, 8.263], [-5.762, 3.321, 8.261], [-1.929, 3.334, 10.579], [-3.855, -0.002, 10.561], [-7.696, -0.049, 10.596], [-0.008, 6.648, 10.636], [-5.768, 3.32, 10.633], [0.004, 4.4, 11.362], [-1.955, 1.129, 11.368], [-3.831, 4.464, 11.38], [-5.779, 1.073, 11.352], [-7.696, -2.267, 11.424], [-2.38, 1.438, 13.945], [-3.584, 4.921, 13.97], [-9.355, 1.006, 13.952], [-5.971, 0.929, 13.949], [-7.672, 3.711, 14.007], [-1.318, 6.056, 15.733], [-4.436, 2.745, 15.725], [-7.693, -0.613, 15.766], [-4.534, -0.521, 17.766], [-1.35, 2.836, 17.729], [-7.763, 2.762, 17.785], [-2.884, 1.094, 19.814], [-9.29, 1.05, 19.872], [-6.096, 4.38, 19.833], [-2.913, 4.449, 19.767], [-9.335, -2.214, 19.726], [-6.125, 1.074, 19.785], [-1.247, 6.068, 21.81], [-7.661, -0.672, 21.863], [-4.477, 2.687, 21.832]]}}, {"contact_face": "(110)", "contact_strains_percent": [-3.1, -4.0], "area_angstrom2": 102.5, "formula": "Bi28In26Si128", "electron_barrier_eV": 0.7, "hole_barrier_eV": 0.42, "interface_energy_J_per_m2": 0.61, "rough_electron_barriers_at_the_semiconductors_upper_and_lower_faces_from_the_field_in_its_middle_eV": [0.75, 0.65], "k_mesh": [4, 2, 1], "largest_force_eV_per_angstrom": 0.11, "relaxation_settled": true, "thickest_mixed_layer_angstrom": 0.0, "contact_atoms": 54, "contact_atoms_over_3.6_angstrom_from_the_semiconductors": 38, "structure_from_the_learned_potential": {"lattice_angstrom": [[0.0, 6.662, 0.0], [-15.386, 0.0, 0.0], [1.578, 1.027, 42.401]], "species": ["In", "In", "In", "In", "Bi", "In", "Bi", "Bi", "Bi", "Bi", "In", "Bi", "In", "In", "Si", "Si", "Si", "Si", "Si", "Si", "Si", "Si", "Si", "Si", "Si", "Si", "Si", "Si", "Si", "Si", "Si", "Si", "Si", "Si", "Si", "Si", "Si", "Si", "Si", "Si", "Si", "Si", "Si", "Si", "Si", "Si", "Si", "Si", "Si", "Si", "Si", "Si", "Si", "Si", "Si", "Si", "Si", "Si", "Si", "Si", "Si", "Si", "Si", "Si", "Si", "Si", "Si", "Si", "Si", "Si", "Si", "Si", "Si", "Si", "Si", "Si", "Si", "Si", "Si", "Si", "Si", "Si", "Si", "Si", "Si", "Si", "Si", "Si", "Si", "Si", "Si", "Si", "Si", "Si", "Si", "Si", "Si", "Si", "Si", "Si", "Si", "Si", "Si", "Si", "Si", "Si", "Si", "Si", "Si", "Si", "Si", "Si", "Si", "Si", "Si", "Si", "Si", "Si", "Si", "Si", "Si", "Si", "Si", "Si", "Si", "Si", "Si", "Si", "Si", "Si", "Si", "Si", "Si", "Si", "Si", "Si", "Si", "Si", "Si", "Si", "Si", "Si", "Bi", "Bi", "Bi", "Bi", "In", "In", "In", "In", "In", "In", "Bi", "Bi", "Bi", "Bi", "Bi", "Bi", "In", "In", "In", "In", "In", "In", "Bi", "Bi", "Bi", "Bi", "Bi", "Bi", "In", "In", "In", "In", "In", "In", "Bi", "Bi", "Bi", "Bi", "Bi", "Bi"], "cartesian_positions_angstrom": [[-8.177, 1.258, -16.889], [-13.401, 5.569, -16.648], [-14.598, 2.685, -16.795], [-3.156, 0.895, -16.806], [-3.713, 4.43, -15.76], [-7.666, 4.355, -15.476], [-11.36, 2.098, -14.088], [-10.0, 5.852, -14.027], [-1.184, 5.115, -14.087], [-5.742, 6.271, -14.054], [-3.527, 1.907, -14.023], [-0.405, 1.937, -14.004], [-13.186, 6.298, -13.934], [-8.095, 1.726, -13.972], [-5.767, 5.601, -11.443], [-1.884, 5.501, -11.45], [-3.817, 2.219, -11.424], [-13.437, 5.599, -11.401], [-7.719, 2.215, -11.407], [-11.514, 2.214, -11.407], [-9.622, 5.583, -11.367], [-0.01, 2.198, -11.353], [-5.767, 3.344, -10.712], [-13.45, 3.346, -10.675], [-3.814, 6.652, -10.648], [-9.614, 3.35, -10.608], [-7.685, 6.676, -10.581], [-15.382, 6.637, -10.582], [-1.922, 3.321, -10.572], [-11.533, 6.678, -10.54], [-5.765, 3.336, -8.31], [-13.458, 3.337, -8.286], [-3.828, 6.653, -8.273], [-9.613, 3.343, -8.246], [-7.685, 6.66, -8.232], [-15.382, 6.655, -8.229], [-1.924, 3.325, -8.223], [-11.533, 6.672, -8.204], [-5.753, 1.117, -7.482], [-3.852, 4.439, -7.467], [-7.68, 4.436, -7.464], [-13.463, 1.122, -7.459], [-11.541, 4.441, -7.458], [-15.378, 4.434, -7.459], [-9.604, 1.121, -7.454], [-1.92, 1.101, -7.454], [-5.77, 1.11, -5.104], [-7.693, 4.442, -5.104], [-1.923, 1.11, -5.104], [-3.846, 4.442, -5.104], [-13.462, 1.11, -5.104], [0.0, 4.442, -5.104], [-9.616, 1.11, -5.104], [-11.539, 4.442, -5.104], [-3.846, 2.221, -4.318], [-5.77, 5.552, -4.318], [0.0, 2.221, -4.318], [-1.923, 5.552, -4.318], [-11.539, 2.221, -4.318], [-13.462, 5.552, -4.318], [-7.693, 2.221, -4.318], [-9.616, 5.552, -4.318], [-3.846, 2.221, -1.963], [-5.77, 5.552, -1.963], [0.0, 2.221, -1.963], [-1.923, 5.552, -1.963], [-11.539, 2.221, -1.963], [-13.462, 5.552, -1.963], [-7.693, 2.221, -1.963], [-9.616, 5.552, -1.963], [-1.923, 3.331, -1.178], [-3.846, 0.0, -1.178], [-13.462, 3.331, -1.178], [0.0, 6.662, -1.178], [-9.616, 3.331, -1.178], [-11.539, 6.662, -1.178], [-5.77, 3.331, -1.178], [-7.693, 6.662, -1.178], [-1.923, 3.331, 1.178], [-3.846, 6.662, 1.178], [-13.462, 3.331, 1.178], [0.0, 6.662, 1.178], [-9.616, 3.331, 1.178], [-11.539, 6.662, 1.178], [-5.77, 3.331, 1.178], [-7.693, 6.662, 1.178], [0.0, 4.442, 1.963], [-1.923, 1.11, 1.963], [-11.539, 4.442, 1.963], [-13.462, 1.11, 1.963], [-7.693, 4.442, 1.963], [-9.616, 1.11, 1.963], [-3.846, 4.442, 1.963], [-5.77, 1.11, 1.963], [0.0, 4.442, 4.318], [-1.923, 1.11, 4.318], [-11.539, 4.442, 4.318], [-13.462, 1.11, 4.318], [-7.693, 4.442, 4.318], [-9.616, 1.11, 4.318], [-3.846, 4.442, 4.318], [-5.77, 1.11, 4.318], [-13.462, 5.552, 5.104], [0.0, 2.221, 5.104], [-9.616, 5.552, 5.104], [-11.539, 2.221, 5.104], [-5.77, 5.552, 5.104], [-7.693, 2.221, 5.104], [-1.923, 5.552, 5.104], [-3.846, 2.221, 5.104], [-5.784, 5.56, 7.458], [-3.842, 2.23, 7.459], [-1.928, 5.544, 7.469], [-7.701, 2.214, 7.468], [-13.464, 5.537, 7.456], [-11.551, 2.206, 7.456], [-9.625, 5.553, 7.465], [-15.389, 2.222, 7.466], [-3.858, 0.008, 8.226], [-5.771, 3.338, 8.228], [-9.636, 3.326, 8.227], [-15.38, 6.656, 8.226], [-7.705, 6.657, 8.287], [-1.922, 3.327, 8.293], [-13.461, 3.321, 8.26], [-11.554, 6.651, 8.259], [-3.867, 0.007, 10.578], [-5.773, 3.34, 10.58], [-9.656, 3.309, 10.574], [-15.37, 6.64, 10.574], [-7.726, 6.652, 10.677], [-13.447, 3.322, 10.627], [-1.91, 3.323, 10.683], [-11.576, 6.651, 10.626], [-7.727, 4.39, 11.37], [-3.851, 4.463, 11.397], [-5.788, 1.132, 11.395], [-1.914, 1.058, 11.371], [-9.665, 1.104, 11.414], [-15.357, 4.438, 11.422], [-13.491, 1.108, 11.45], [-11.534, 4.441, 11.455], [-7.988, 3.77, 13.977], [-1.666, 0.438, 13.978], [-3.98, 5.052, 14.036], [-5.678, 1.71, 14.042], [-10.21, 1.61, 13.957], [-14.805, 4.971, 13.964], [-13.121, 1.136, 14.101], [-11.917, 4.4, 14.111], [-7.171, 6.233, 15.484], [-2.498, 2.905, 15.47], [-9.562, 0.911, 16.823], [-14.448, 1.255, 16.773], [-4.223, 1.405, 17.457], [-10.544, 4.523, 16.769], [-0.146, 4.322, 16.838], [-5.442, 4.735, 17.472], [-12.481, 6.279, 18.512], [-1.984, 6.302, 18.523], [-7.394, 6.495, 18.989], [-12.592, 2.989, 18.499], [-2.188, 3.073, 18.923], [-7.663, 2.954, 18.587], [-9.369, 4.743, 20.532], [-14.334, 4.637, 20.509], [-4.072, 4.824, 20.635], [-10.682, 1.424, 20.364], [-0.179, 1.328, 20.427], [-5.434, 1.469, 20.781], [-12.531, 2.931, 22.28], [-2.121, 3.012, 22.282], [-7.468, 3.133, 22.301], [-12.345, 6.265, 22.175], [-1.987, 6.349, 22.261], [-7.525, 6.407, 22.466], [-9.246, 1.457, 24.299], [-14.125, 1.159, 24.28], [-4.098, 1.29, 23.931], [-10.435, 4.555, 23.96], [-0.304, 4.626, 24.179], [-5.372, 4.842, 24.003]]}, "structure_relaxed_in_r2scan": {"lattice_angstrom": [[0.0, 6.662, 0.0], [-15.386, 0.0, 0.0], [1.585, 0.98, 42.417]], "species": ["In", "In", "In", "In", "Bi", "In", "Bi", "Bi", "Bi", "Bi", "In", "Bi", "In", "In", "Si", "Si", "Si", "Si", "Si", "Si", "Si", "Si", "Si", "Si", "Si", "Si", "Si", "Si", "Si", "Si", "Si", "Si", "Si", "Si", "Si", "Si", "Si", "Si", "Si", "Si", "Si", "Si", "Si", "Si", "Si", "Si", "Si", "Si", "Si", "Si", "Si", "Si", "Si", "Si", "Si", "Si", "Si", "Si", "Si", "Si", "Si", "Si", "Si", "Si", "Si", "Si", "Si", "Si", "Si", "Si", "Si", "Si", "Si", "Si", "Si", "Si", "Si", "Si", "Si", "Si", "Si", "Si", "Si", "Si", "Si", "Si", "Si", "Si", "Si", "Si", "Si", "Si", "Si", "Si", "Si", "Si", "Si", "Si", "Si", "Si", "Si", "Si", "Si", "Si", "Si", "Si", "Si", "Si", "Si", "Si", "Si", "Si", "Si", "Si", "Si", "Si", "Si", "Si", "Si", "Si", "Si", "Si", "Si", "Si", "Si", "Si", "Si", "Si", "Si", "Si", "Si", "Si", "Si", "Si", "Si", "Si", "Si", "Si", "Si", "Si", "Si", "Si", "Bi", "Bi", "Bi", "Bi", "In", "In", "In", "In", "In", "In", "Bi", "Bi", "Bi", "Bi", "Bi", "Bi", "In", "In", "In", "In", "In", "In", "Bi", "Bi", "Bi", "Bi", "Bi", "Bi", "In", "In", "In", "In", "In", "In", "Bi", "Bi", "Bi", "Bi", "Bi", "Bi"], "cartesian_positions_angstrom": [[-8.072, 1.284, -16.789], [-13.242, 5.888, -16.748], [-14.569, 2.604, -16.799], [-3.222, 1.046, -16.753], [-3.655, 4.723, -15.757], [-7.62, 4.376, -15.39], [-11.138, 2.018, -14.086], [-10.229, 5.387, -14.032], [-1.105, 5.256, -14.04], [-5.898, 6.397, -14.041], [-3.66, 2.097, -14.04], [-0.53, 1.984, -14.015], [-13.167, 6.093, -13.92], [-8.101, 1.915, -13.892], [-5.791, 5.611, -11.426], [-1.889, 5.52, -11.417], [-3.838, 2.242, -11.422], [-13.453, 5.585, -11.364], [-7.717, 2.234, -11.351], [-11.474, 2.195, -11.406], [-9.639, 5.548, -11.373], [-0.016, 2.2, -11.352], [-5.77, 3.356, -10.683], [-13.432, 3.315, -10.694], [-3.832, 6.667, -10.662], [-9.619, 3.337, -10.563], [-7.711, 6.676, -10.594], [-15.386, 6.646, -10.573], [-1.926, 3.32, -10.58], [-11.533, 6.665, -10.552], [-5.766, 3.343, -8.297], [-13.46, 3.337, -8.3], [-3.829, 6.661, -8.283], [-9.613, 3.347, -8.221], [-7.701, 6.659, -8.237], [-15.386, 6.657, -8.226], [-1.928, 3.333, -8.229], [-11.537, 6.67, -8.21], [-5.761, 1.113, -7.488], [-3.854, 4.446, -7.467], [-7.68, 4.438, -7.456], [-13.467, 1.124, -7.464], [-11.547, 4.438, -7.456], [-15.38, 4.43, -7.462], [-9.612, 1.12, -7.449], [-1.923, 1.106, -7.457], [-5.77, 1.11, -5.104], [-7.693, 4.442, -5.104], [-1.923, 1.11, -5.104], [-3.846, 4.442, -5.104], [-13.462, 1.11, -5.104], [0.0, 4.442, -5.104], [-9.616, 1.11, -5.104], [-11.539, 4.442, -5.104], [-3.846, 2.221, -4.318], [-5.77, 5.552, -4.318], [0.0, 2.221, -4.318], [-1.923, 5.552, -4.318], [-11.539, 2.221, -4.318], [-13.462, 5.552, -4.318], [-7.693, 2.221, -4.318], [-9.616, 5.552, -4.318], [-3.846, 2.221, -1.963], [-5.77, 5.552, -1.963], [0.0, 2.221, -1.963], [-1.923, 5.552, -1.963], [-11.539, 2.221, -1.963], [-13.462, 5.552, -1.963], [-7.693, 2.221, -1.963], [-9.616, 5.552, -1.963], [-1.923, 3.331, -1.178], [-3.846, 0.0, -1.178], [-13.462, 3.331, -1.178], [0.0, 6.662, -1.178], [-9.616, 3.331, -1.178], [-11.539, 6.662, -1.178], [-5.77, 3.331, -1.178], [-7.693, 6.662, -1.178], [-1.923, 3.331, 1.178], [-3.846, 6.662, 1.178], [-13.462, 3.331, 1.178], [0.0, 6.662, 1.178], [-9.616, 3.331, 1.178], [-11.539, 6.662, 1.178], [-5.77, 3.331, 1.178], [-7.693, 6.662, 1.178], [0.0, 4.442, 1.963], [-1.923, 1.11, 1.963], [-11.539, 4.442, 1.963], [-13.462, 1.11, 1.963], [-7.693, 4.442, 1.963], [-9.616, 1.11, 1.963], [-3.846, 4.442, 1.963], [-5.77, 1.11, 1.963], [0.0, 4.442, 4.318], [-1.923, 1.11, 4.318], [-11.539, 4.442, 4.318], [-13.462, 1.11, 4.318], [-7.693, 4.442, 4.318], [-9.616, 1.11, 4.318], [-3.846, 4.442, 4.318], [-5.77, 1.11, 4.318], [-13.462, 5.552, 5.104], [0.0, 2.221, 5.104], [-9.616, 5.552, 5.104], [-11.539, 2.221, 5.104], [-5.77, 5.552, 5.104], [-7.693, 2.221, 5.104], [-1.923, 5.552, 5.104], [-3.846, 2.221, 5.104], [-5.782, 5.561, 7.458], [-3.832, 2.233, 7.464], [-1.92, 5.55, 7.47], [-7.696, 2.216, 7.47], [-13.457, 5.541, 7.452], [-11.545, 2.206, 7.453], [-9.622, 5.557, 7.466], [-15.381, 2.236, 7.468], [-3.855, 0.007, 8.228], [-5.763, 3.336, 8.228], [-9.633, 3.326, 8.219], [-15.37, 6.667, 8.212], [-7.7, 6.656, 8.285], [-1.915, 3.333, 8.301], [-13.447, 3.323, 8.255], [-11.552, 6.651, 8.258], [-3.85, 0.004, 10.582], [-5.759, 3.329, 10.584], [-9.643, 3.309, 10.562], [-15.364, 6.638, 10.553], [-7.71, 6.649, 10.67], [-13.43, 3.333, 10.618], [-1.893, 3.331, 10.696], [-11.572, 6.66, 10.622], [-7.714, 4.383, 11.334], [-3.842, 4.46, 11.388], [-5.776, 1.12, 11.386], [-1.898, 1.058, 11.342], [-9.648, 1.096, 11.376], [-15.334, 4.446, 11.41], [-13.491, 1.11, 11.415], [-11.512, 4.454, 11.423], [-7.944, 3.799, 13.954], [-1.683, 0.46, 13.962], [-3.999, 5.079, 14.024], [-5.658, 1.718, 14.033], [-10.087, 1.606, 13.902], [-14.68, 5.178, 13.878], [-13.159, 1.47, 14.039], [-11.829, 4.234, 14.069], [-7.279, 6.346, 15.459], [-2.374, 3.027, 15.37], [-9.732, 0.918, 16.8], [-14.428, 1.257, 16.735], [-3.951, 1.38, 17.337], [-10.496, 4.453, 16.755], [-0.034, 4.346, 16.794], [-5.704, 4.711, 17.493], [-12.475, 6.322, 18.569], [-1.906, 6.308, 18.571], [-7.455, 6.582, 19.021], [-12.566, 3.022, 18.516], [-2.058, 3.017, 18.881], [-7.669, 2.916, 18.804], [-9.362, 4.75, 20.564], [-14.26, 4.616, 20.479], [-3.961, 4.865, 20.371], [-10.755, 1.448, 20.427], [-0.192, 1.252, 20.542], [-5.443, 1.475, 20.893], [-12.594, 2.897, 22.367], [-2.184, 3.081, 22.188], [-7.412, 3.237, 22.339], [-12.352, 6.231, 22.185], [-2.054, 6.276, 22.334], [-7.448, 6.398, 22.456], [-9.083, 1.548, 24.251], [-14.159, 1.016, 24.271], [-4.084, 1.303, 23.795], [-10.53, 4.608, 24.054], [-0.354, 4.56, 24.247], [-5.363, 4.838, 24.155]]}}], "notes_on_the_results": {"notes": ["at hole barriers under 0.25 eV the Fermi level is inside r²SCAN's own valence band, whose holes may hold the barrier up"]}, "run_times": ["structure search with the learned potential PET-MAD, 3 runs (108 to 214 atoms): 586 to 1,108 s each on 16 vCPUs (AMD EPYC).", "r²SCAN relaxation in our DFT code, 3 runs (108 to 214 atoms): 173 to 916 s each on 16 vCPUs (Intel Xeon).", "r²SCAN single point in our DFT code (214 atoms): 146 s on 60 vCPUs (AMD EPYC).", "r²SCAN single point in our DFT code, 2 runs (108 to 182 atoms): 85 to 133 s each on 16 vCPUs (AMD EPYC)."]}